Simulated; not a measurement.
{"formula": "Ge2OBr2", "space_group": "C2/m", "property": "relaxed structure and formation energy", "method": {"name": "r²SCAN+rVV10", "program": "dft", "known_error": "On crystals of molecules or chains in our tests, it missed measured formation enthalpies by 0.07 eV per atom and volumes by 3% on average. Its competing phases and elements may have used any of our builds. Put on one zero, their energies agreed within 0.13 meV per atom in nine of ten, but about one magnetic run in fifty ended in another state."}, "notes": ["DFT took every step of the relaxation. No distortion of lower symmetry was looked for, except any that an order of spins or orbitals brings, so the crystal may be unstable against one.", "The hull is built from a list of measured and predicted phases of these elements, in the same method. Most of those were relaxed by a learned potential and then loosely by DFT, which in a few left the potential's cell as it was.", "A label such as Ge1 counts that element's sites, in the structure's order.", "Our list of phases has no other structure of this formula, so none was compared.", "The gap in r²SCAN+rVV10 is typically 20 to 30% too narrow, by our tests."], "caution": "Some of these results are doubtful; see the notes after them.", "structure": {"cell": {"a": 10.388, "b": 9.72, "c": 5.802, "beta": 110.25}, "sites": [["Ge", "4g", 0, 0.1535, 0], ["Ge", "4i", 0.2623, 0, 0.4764], ["O", "4i", 0.1001, 0, 0.1905], ["Br", "8j", 0.1779, 0.1818, 0.7064]], "relaxed_in": "r²SCAN+rVV10", "before_relaxation": {"source": "a guess, made by putting other elements into a structure that a learned potential had relaxed, and scaling its cell", "space_group": "C2/m", "cell": {"a": 10.871, "b": 9.379, "c": 6.03, "beta": 108.45}, "sites": [["Ge", "4g", 0, 0.1699, 0], ["Ge", "4i", 0.26, 0, 0.4639], ["O", "4i", 0.0988, 0, 0.1846], ["Br", "8j", 0.1718, 0.1958, 0.7029]]}}, "values": {"formation_energy_eV_per_atom": -0.797, "energy_above_hull_meV_per_atom": 112, "cohesive_energy_eV_per_atom": 3.58, "band_gap_eV": 2.82, "gap_is_direct": false, "least_direct_gap_eV": 2.86, "density_g_per_cm3": 3.88, "volume_Å3_per_atom": 27.48, "magnetic_order": "none", "dimensions_of_bonding": 1, "is_polar": false, "nearest_neighbours_Å": {"Ge–O": 1.91, "Ge–Br": 2.55}, "neighbours": {"Ge1": "2 O at 1.93 Å (79° apart) and 2 Br at 2.93 Å [GeO₂Br₂, with angles of 79, 94, 95 and 169°]", "Ge2": "1 O at 1.91 Å and 2 Br at 2.55 Å [GeOBr₂ trigonal pyramid]", "O": "3 Ge (1 at 1.91 and 2 at 1.93 Å)", "Br": "2 Ge at 2.55 and 2.93 Å (130° apart)"}, "shortest_distances_of_other_pairs_Å": {"Ge–Ge": 2.98}, "lowest_mixture_of_other_formulas": [{"formula": "GeBr2", "space_group": "P2_1/c", "share_of_atoms": 0.6, "formation_energy_eV_per_atom": -0.563, "structure_is_from": "the Materials Project"}, {"formula": "GeO2", "space_group": "P4_2/mnm", "share_of_atoms": 0.3, "formation_energy_eV_per_atom": -1.903, "structure_is_from": "the Materials Project"}, {"formula": "Ge", "share_of_atoms": 0.1}], "energy_above_that_mixture_meV_per_atom": 112, "lower_form_from_a_second_start": {"space_group": "C2/m", "cell": {"a": 16.606, "b": 7.656, "c": 4.507, "beta": 96.56}, "sites": [["Ge", "4g", 0, 0.1958, 0], ["Ge", "4i", 0.1692, 0, 0.3394], ["O", "4i", 0.0555, 0, 0.1969], ["Br", "8j", 0.1423, 0.2509, 0.6839]]}}, "notes_on_the_results": {"notes": ["Through its 2 O and 2 Br, Ge1 shares an edge with 1 Ge, and corners with 4 Ge (Ge–O/Br–Ge 129 to 130°). Through its 1 O and 2 Br, Ge2 shares corners with 4 Ge (Ge–O/Br–Ge 129 to 130°).", "The strongest bonds, judged by their lengths, form chains, and the shortest contact between those is Ge–Br at 3.40 Å.", "Started from a learned potential's guess instead, DFT relaxes the crystal into another form, with space group C2/m and 28.46 Å³ per atom, which is 6 meV per atom lower, and which the energy above the hull doesn't count.", "Neighbours in that form: Ge1 has 2 O at 1.92 Å (78° apart) and 2 Br at 2.93 Å [GeO₂Br₂, with angles of 78, 88, 105 and 163°]. Ge2 has 1 O at 1.92 Å and 2 Br at 2.54 Å [GeOBr₂ trigonal pyramid]. O has 3 Ge at 1.92 Å. Br has 2 Ge at 2.54 and 2.93 Å (113° apart). The shortest Ge–Ge distance is 3.00 Å.", "In that form the strongest bonds, judged by their lengths, form chains, and the shortest contact between those is Ge–Br at 3.68 Å.", "The other values and the later notes are of the crystal, and not of that form.", "The formation energy is relative to diamond Ge, O₂ molecules and solid Br₂.", "No moments survive from a start with parallel spins.", "The band gap is indirect, from Γ to a point near k = (0.48, 0.02, 0.25). The least direct gap lies at Γ. Here k is in the reciprocal axes of the conventional cell."]}, "run_times": {"relaxation_and_ground_state": ["The learned potential PET-MAD, first guess at the structure, which DFT may not use (10 atoms): 18 s on 4 vCPUs (Intel Xeon).", "r²SCAN+rVV10 single point, 2 runs (10 atoms, spin-polarised): 17 s (36 k-points) and 19 s (30 k-points) on 4 vCPUs (Intel Xeon).", "r²SCAN+rVV10 relaxation, 6 runs (10 atoms): from 5 s (32 k-points, 2 steps) to 22 s (30 k-points, 13 steps) on 16 vCPUs (Intel Xeon), summing to 63 s.", "r²SCAN+rVV10 relaxation (10 atoms, 24 k-points, 5 steps): 14 s on 4 vCPUs (Intel Xeon).", "r²SCAN+rVV10 single point with band energies, 2 runs (10 atoms, 36 k-points): 6 s (bands at 51 k-points) and 17 s (bands at 88 k-points) on 16 vCPUs (Intel Xeon).", "r²SCAN+rVV10 single point with band energies, 2 runs (10 atoms, 36 k-points): 11 s (bands at 40 k-points) and 12 s (bands at 34 k-points) on 4 vCPUs (Intel Xeon).", "Together these used 29 vCPU-minutes."]}}